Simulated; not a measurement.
{"formula": "Li4CoGeO6", "space_group": "C2", "property": "relaxed structure and formation energy", "method": {"name": "r²SCAN+U (U = 2.3 eV on Co)", "program": "dft", "known_error": "On oxides and halides with a U in our tests, it missed measured formation enthalpies by 0.03 eV per atom and volumes by 1% on average. Its competing phases and elements may have used any of our builds. Put on one zero, their energies agreed within 0.13 meV per atom in nine of ten, but about one magnetic run in fifty ended in another state."}, "notes": ["A learned potential took the relaxation's first steps, and DFT finished it. No distortion of lower symmetry was looked for, except any that an order of spins or orbitals brings, so the crystal may be unstable against one.", "The hull is built from a list of measured and predicted phases of these elements, in the same method. Most of those were relaxed by a learned potential and then loosely by DFT, which in a few left the potential's cell as it was.", "The energies of the metals with a U, and of O₂, F₂ and Cl₂, each have a shift that is fitted to measured formation enthalpies.", "A label such as Li1 counts that element's sites, in the structure's order.", "The formation energy is relative to bcc Li, Co's fitted energy, diamond Ge and O₂'s fitted energy.", "Our list of phases has no other structure of this formula, so none was compared.", "In our tests on oxides, the gap in r²SCAN with a U missed measured ones by 0.5 eV on average, and was about as often too wide as too narrow.", "r²SCAN+U can choose the wrong magnetic order, or give one to a crystal that really has none."], "caution": "Some of these results are doubtful; see the notes after them.", "structure": {"cell": {"a": 4.921, "b": 8.458, "c": 5.01, "beta": 109.5}, "sites": [["Li", "2a", 0, 0, 0], ["Li", "2a", 0, 0.3214, 0], ["Li", "2a", 0, 0.6401, 0], ["Li", "2b", 0, 0.1549, 0.5], ["Co", "2b", 0, 0.4867, 0.5], ["Ge", "2b", 0, 0.8245, 0.5], ["O", "4c", 0.2137, 0.6565, 0.7241], ["O", "4c", 0.2494, 0.8392, 0.2788], ["O", "4c", 0.2469, 0.4767, 0.2756]], "relaxed_in": "r²SCAN+U (U = 2.3 eV on Co)", "before_relaxation": {"source": "a calculated one from the Open Quantum Materials Database", "space_group": "C2", "cell": {"a": 4.988, "b": 8.612, "c": 5.032, "beta": 109.65}, "sites": [["Li", "2a", 0, 0, 0], ["Li", "2a", 0, 0.3193, 0], ["Li", "2a", 0, 0.6564, 0], ["Li", "2b", 0, 0.1583, 0.5], ["Co", "2b", 0, 0.4901, 0.5], ["Ge", "2b", 0, 0.8252, 0.5], ["O", "4c", 0.221, 0.6624, 0.7314], ["O", "4c", 0.2396, 0.8351, 0.2726], ["O", "4c", 0.25, 0.479, 0.2709]]}}, "values": {"formation_energy_eV_per_atom": -1.948, "energy_above_hull_meV_per_atom": 0, "band_gap_eV": 1.73, "gap_is_direct": true, "least_direct_gap_eV": 1.73, "density_g_per_cm3": 4.31, "volume_Å3_per_atom": 8.19, "magnetic_order": "ferromagnetic", "kind_of_order_is_decided_in_this_method": false, "net_moment_μB_per_formula_unit": 1.0, "dimensions_of_bonding": 3, "is_polar": true, "nearest_neighbours_Å": {"Co–O": 1.84, "Ge–O": 1.88, "Li–O": 2.0}, "neighbours": {"Li1, Li2 and Li3": "6 O at 2.00 to 2.27 Å [LiO₆ octahedron, uneven bonds, angles 80 to 101°]", "Li4": "6 O (2 at 2.04 and 4 at 2.07 Å) [LiO₆ octahedron, angles 82 to 97°]", "Co": "6 O (2 at 1.84 and 4 at 1.91 Å) [CoO₆ octahedron, angles 82 to 95°]", "Ge": "6 O (2 at 1.88, 2 at 1.90 and 2 at 1.91 Å) [GeO₆ octahedron, angles 83 to 94°]", "O1, O2 and O3": "1 Ge at 1.88 to 1.91 Å, 1 Co at 1.84 to 1.91 Å and 4 Li at 2.00 to 2.27 Å"}, "shortest_distances_of_other_pairs_Å": {"Li–Li": 2.7, "Li–Ge": 2.79, "Li–Co": 2.81, "Co–Ge": 2.82}, "lowest_mixture_of_other_formulas": [{"formula": "Li4GeO4", "space_group": "Cmcm", "share_of_atoms": 0.375, "formation_energy_eV_per_atom": -2.214, "structure_is_from": "the Materials Project"}, {"formula": "LiCoO2", "space_group": "R-3m", "share_of_atoms": 0.333, "formation_energy_eV_per_atom": -1.699, "structure_is_from": "the Materials Project"}, {"formula": "Li2GeO3", "space_group": "C2/c", "share_of_atoms": 0.25, "formation_energy_eV_per_atom": -2.207, "structure_is_by_analogy": true}, {"formula": "O2", "share_of_atoms": 0.042}], "energy_above_that_mixture_meV_per_atom": 0}, "notes_on_the_results": {"notes": ["Through their 6 O, Li1 to Li3 each share edges with 8 Li, 2 Co and 2 Ge, and corners with 2 Li (Li–O–Li 169 to 171°), 2 Co and 2 Ge. Through its 6 O, Li4 shares edges with 6 Li, 3 Co and 3 Ge, and corners with 6 Li (Li–O–Li 169 to 171°). Through its 6 O, Co shares edges with 9 Li and 3 Ge, and corners with 6 Li. Through its 6 O, Ge shares edges with 9 Li and 3 Co, and corners with 6 Li.", "The Li₂GeO₃ in the mixture lies 5 meV per atom below a measured form, which is in space group Cmc2_1 (COD 8103600).", "The relaxed crystal is itself among the listed phases, one from OQMD.", "The magnetic order is undecided, since the lowest states are too close to rank with confidence.", "The gap depends on the order: in r²SCAN+U and on the same k-points, another state, with opposed spins and no net moment, has a gap that is 0.11 eV wider.", "Occupations of the d shells' natural orbitals, out of 1 for each spin, with U = 2.3 eV on Co: Co, majority 1.00 × 3, 0.54, 0.52 and minority 1.00 × 2, 0.49, 0.35, 0.19.", "The electrons with a U may settle in several states, and this is the lowest that a search found in this cell.", "The band gap is direct, at the zone-boundary point k = (0, 1, 0). Both edges of the gap belong to the minority spin. Here k is in the reciprocal axes of the conventional cell."]}, "run_times": {"relaxation_and_ground_state": ["The learned potential PET-OMat, first guess at the structure, which DFT may not use (12 atoms): 10 s on 4 vCPUs (AMD EPYC).", "r²SCAN+U single point, 19 runs: from 11 s (12 atoms, 100 k-points, light settings) to 47 s (24 atoms, 48 k-points, spin-polarised, light settings) on 4 vCPUs (Intel Xeon), summing to 8.2 min.", "r²SCAN+U single point, 16 runs (spin-polarised): from 6 s (12 atoms, 294 k-points, light settings) to 4.2 min (48 atoms, 128 k-points) on 16 vCPUs, summing to 8.8 min.", "r²SCAN+U search for the lowest filling of the orbitals, 2 runs (12 atoms, 3×3×3 k-mesh, spin-polarised, light settings): 41 s to 1.7 min each on 4 vCPUs (Intel Xeon).", "r²SCAN+U relaxation, 3 runs (spin-polarised): from 21 s (12 atoms, 100 k-points, 11 steps) to 34 s (24 atoms, 90 k-points, 7 steps) on 16 vCPUs (AMD EPYC), summing to 80 s.", "r²SCAN+U single point with band energies, 3 runs (12 atoms, 8×8×8 k-mesh, spin-polarised): from 11 s (bands at 22 k-points) to 19 s (bands at 193 k-points) on 16 vCPUs (AMD EPYC), summing to 42 s.", "Together these used 3.6 vCPU-hours."]}}